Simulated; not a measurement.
{"formula": "CaBi2TaO8", "space_group": "Cmmm", "property": "orbital make-up of the electronic states", "method": {"name": "r²SCAN, with Löwdin's projections of the states", "program": "our DFT code", "known_error": "In our tests on 61 crystals, our DFT code and VASP agreed within 0.05 eV on a centre and 1 point on a share nine times in ten, but another choice of orbitals often changes a share by 10 to 60% of itself, and typically moves a centre by 0.1 eV, or by 0.3 for an early metal's d and 0.7 for a metal's p."}, "notes": ["Our DFT code projects the states on free atoms' orbitals, made orthogonal by Löwdin's method, and our own script averages over energy, so counts and shares are approximate.", "A shell's centre is the mean energy of the middle 80% of its filled states, over all its element's atoms, and its marks are the means around their 10% and 90% points. Its count includes its share of the bonds, so a formally empty shell has one too.", "What a shell has below the lowest energy that is counted, as in the 2s bands of N, O and F, is left out, so its count can be short.", "Energies are from the Fermi level, and states are counted down to −12 eV, or −17 for Bi 6s. A shell may have gaps between its marks, so its centre is a mean and needn't be a level. Weight in a distant band can pull a mark far out, and the centre too.", "Densities of states are of both spins, and are converged to about 5%, except beside narrow peaks and in dips. Those at the Fermi level are averaged over about 0.1 eV, so beside a steep edge they take in its tail.", "The rest of the states lies in shells that aren't named, such as most elements' outer s, or in no orbital, as between the atoms. Most metals' empty p shells aren't projected on, so their neighbours' counts and shares take in part of that weight.", "The empty d shell of Ca is projected on for the shares, and not for the counts.", "The d shell of Ca is wide enough to take in part of the neighbours' states, so its weight at the Fermi level can be too high.", "These states are calculated without spin–orbit coupling, which would split Bi 6p and Ta 5d."], "caution": "The crystal's structure or ground state is in some doubt; see the notes after the results.", "structure": {"cell": {"a": 6.91, "b": 7.084, "c": 6.778}, "sites": [["Ca", "2a", 0, 0, 0], ["Bi", "4l", 0, 0.5, 0.2516], ["Ta", "2d", 0, 0, 0.5], ["O", "4i", 0, 0.3173, 0], ["O", "4j", 0, 0.2916, 0.5], ["O", "8o", 0.1902, 0, 0.2845]], "relaxed_in": "r²SCAN", "starting_structure": "a calculated one from the Alexandria database"}, "values": {"filled_shells": {"Bi 6s": {"electrons_per_atom": 1.2, "centre_eV": -9.74, "lower_mark_eV": -10.9, "upper_mark_eV": -2.7}, "Bi 6p": {"electrons_per_atom": 1.1, "centre_eV": -5.33, "lower_mark_eV": -6.4, "upper_mark_eV": -3.5}, "Ta 5d": {"electrons_per_atom": 2.3, "centre_eV": -4.76, "lower_mark_eV": -6.5, "upper_mark_eV": -3.0}, "O 2p": {"electrons_per_atom": 5.0, "centre_eV": -3.47, "lower_mark_eV": -6.1, "upper_mark_eV": -2.0}}, "states_at_the_fermi_level_per_eV_per_atom": 0.15, "mean_states_per_eV_per_atom_in_ranges_from_the_fermi_level": {"−1.5 to 0 eV": 0.059, "−0.3 to 0 eV": 0.13, "0 to 0.3 eV": 0.22, "0 to 1.5 eV": 0.17}, "shares_at_the_fermi_level_percent": {"O 2p": 59, "Bi 6s": 27, "Ta 5d": 5, "Ca 3d": 1, "Bi 6p": 1, "the rest": 7}, "states_at_the_fermi_level_per_eV_per_atom_of_its_element": {"Ca 3d": 0.02, "Bi 6s": 0.25, "Bi 6p": 0.009, "Ta 5d": 0.09, "O 2p": 0.13}}, "ground_state": {"method": "r²SCAN", "program": "our DFT code", "energy_above_hull_meV_per_atom": 96, "magnetic_order": "none"}, "notes_on_the_results": {"notes": ["Within 1.5 eV of the Fermi level the density of states, per eV and atom and averaged over about 0.1 eV, is highest (0.34) at +1.00 eV. It stays above half of that from +0.73 to +1.18 eV. Within 1.5 eV of the Fermi level it is lowest (0.000) at the upper end of that range.", "The remaining notes are on the crystal's structure and ground state.", "By the formula's charges, its Bi has a partly filled s shell, so in the real crystal those ions may split into two valences and open a gap. In our tests BaBiO₃, SrBiO₃ and BiO₂ were metals with one Bi site, but had gaps in lower forms with two."]}, "run_times": {"this_property": ["Our DFT code, r²SCAN single point with density of states, 2 runs (12 atoms, 294 k-points, 1,690-point k-mesh for the density of states): 35 to 49 s each on 16 vCPUs (Intel Xeon).", "Of these, the runs added for the analysis of the shells (methods run: r²SCAN) used 13 vCPU-minutes.", "Of these, the runs added for the analysis of the Fermi level (methods run: r²SCAN) used 9.3 vCPU-minutes.", "A calculation may also rest on runs that weren't added for it."]}}